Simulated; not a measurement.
{"material": "P-1 HfZrO₄(001) on Fm-3m TaC(100)", "what": "A dielectric film's permittivity, and the inverse capacitance of its ideal interface, calculated in r²SCAN+rVV10", "check_against_measurements": "The interface capacitance from this method failed its check against measurements, so it is only an ideal, abrupt interface's and shouldn't be taken for a real device's. On six measured capacitors it did worse than guessing, being about 60 m²/F too low for two of amorphous Al₂O₃, for which sapphire stood in, and from 7 too low to 9 too high for the others. The permittivities were far better than guessing, but also missed the bars that were set beforehand: the static one through a few crystals with soft modes, and the electronic one narrowly.", "cell": {"method": "Both lattices are from r²SCAN+rVV10 in VASP, and the electrode is strained to fit the film. This is the pair's smallest fit, whose faces needn't be those that would grow. The learned potential PET-MAD, with D3's dispersion, relaxed 32 placings and chose the endings and how the two lie. r²SCAN+rVV10 in our DFT code then relaxed the stack to 0.01 eV/Å, within any symmetry that it nearly had, and with the electrode's last 3 Å held where that potential left it. The DFT runs have no spin. It wasn't searched for unstable modes, and nothing tests whether the two would react.", "film": {"bulk_lattice_lengths_A": [5.118, 5.194, 5.295], "atoms": 120, "thickness_between_outer_atoms_A": 25.5, "plane_at_the_interface_before_relaxing": "2 O"}, "electrode": {"bulk_lattice_lengths_A": [4.455, 4.455, 4.455], "atoms": 50, "thickness_between_outer_atoms_A": 9.0, "plane_at_the_interface_before_relaxing": "5 Ta and 5 C", "strain_in_the_plane": "+4.3% and +2.7%"}, "shortest_distance_across": "2.06 Å, from the electrode's Ta to the film's O"}, "warnings": ["The film is one ordered cell that stands in for an alloy, and its face is named on that cell's axes."], "definitions": "The permittivity is along the film's normal. For a film of thickness t, 1/C per area is t/(ε ε₀) plus this one interface's inverse capacitance, and a capacitor's other interface adds its own. t counts from where the film would begin if all its atoms had the density of its middle, and each Å by which that plane is moved into the film adds 11.29/ε m²/F. A negative value only means that the film acts thinner than t. The added oxide thickness is the same quantity in Å of SiO₂. The electrode's imperfect screening is included. A small part of that, the Fermi level's rise within its bands, was worked out from its levels outside the program. Here t counts from 1.30 Å above the electrode's highest atom. Our DFT code's own output counts t from the input's dielectric_boundary, midway between the two sides, and lacks that small part, so it prints another value.", "with_relaxed_ions": {"method": "r²SCAN+rVV10, on 4×4 k-points with 0.15 eV of Gaussian smearing. A charged sheet over the film draws in 3×10¹² electrons per cm², and the values come from a straight line through the potential's change in the film. The ions relax in its field, at 0 K, with the film free along its normal and in shear but clamped in its plane. Constant forces cancel those that the first relaxation left.", "program": "Our DFT code (PAW, 500 eV)", "known_error": "The permittivity was a median of 4% from measurements at room temperature, on 39 crystals, but four of the five measured above 30 came out 18 to 110% too high. The inverse capacitance failed its check, and in trials on about 40 stacks a thicker film, a tighter relaxation or an electrode's finer k-mesh moved it by up to 0.8 m²/F, but for one that then fell into another structure.", "errors_from_the_lines_bend_and_any_leak_alone": {"permittivity": 0.1, "inverse_capacitance_m2_per_F": 0.07}, "static_permittivity": 15.4, "inverse_interface_capacitance_m2_per_F": -0.7, "added_oxide_thickness_A": -0.2}, "with_frozen_ions": {"method": "r²SCAN+rVV10, on 4×4 k-points with 0.15 eV of Gaussian smearing. A charged sheet over the film draws in 3×10¹² electrons per cm², and the values come from a straight line through the potential's change in the film. The ions are frozen.", "program": "Our DFT code (PAW, 500 eV)", "known_error": "The permittivity was 5% too high on average, against 36 measured crystals. This inverse capacitance wasn't compared with measurements. A k-mesh twice as fine moved it by up to 0.3 m²/F on ten electrodes. VASP repeated it within 0.5 on five of the six stacks that had a value in both codes.", "errors_from_the_lines_bend_and_any_leak_alone": {"permittivity": 0.007, "inverse_capacitance_m2_per_F": 0.05}, "electronic_permittivity": 4.52, "inverse_interface_capacitance_m2_per_F": -0.2, "added_oxide_thickness_A": -0.1}, "bulk_crystal": {"method": "The dielectric response of the film's bulk crystal in r²SCAN+rVV10, along the film's normal, at 0 K and in a fixed cell", "program": "our DFT code", "known_error": "Against measurements, the electronic value was 5% too high on average (41 crystals). The static one was a median of 5% off (43), but up to 60% too high where a mode is soft, and over three times too high in rutile.", "pressure_at_this_lattice_GPa": -0.1, "static_permittivity": 15.5, "electronic_permittivity": 4.53}, "structure": {"about": "As relaxed above. The first 120 atoms are the film's.", "cell_in_the_plane_A": [[-5.106, 5.194], [-5.131, -5.194]], "symbols": "O O Zr Hf O O O O Hf Zr O O O O Zr Hf O O O O Hf Zr O O O O Zr Hf O O O O Hf Zr O O O O Zr Hf O O O O Hf Zr O O O O Zr Hf O O O O Hf Zr O O O O Zr Hf O O O O Hf Zr O O O O Zr Hf O O O O Hf Zr O O O O Zr Hf O O O O Hf Zr O O O O Zr Hf O O O O Hf Zr O O O O Zr Hf O O O O Hf Zr O O Ta C Ta C Ta C Ta C Ta C Ta C Ta C Ta C Ta C Ta C Ta C Ta C Ta C Ta C Ta C Ta C Ta C Ta C Ta C Ta C Ta C Ta C Ta C Ta C Ta C", "positions_A": "-6.56 -1.51 42.28; -4.26 1.04 41.94; -7.80 -0.22 41.39; -5.43 -2.75 41.11; -3.90 3.66 40.62; -1.88 1.33 40.22; -6.64 -1.22 39.71; -4.66 1.69 39.19; -2.98 2.83 38.80; -0.74 0.24 38.43; -9.33 -0.94 38.04; -2.32 1.33 37.47; -6.99 -1.35 37.14; -5.13 -4.28 36.51; -8.54 -0.23 36.18; -6.31 -2.81 35.76; -4.61 3.50 35.44; -2.75 1.28 34.80; -7.40 -1.27 34.53; -5.55 -3.48 33.87; -3.83 2.81 33.56; -1.61 0.22 33.14; -5.01 4.30 32.84; -3.19 1.34 32.17; -7.82 -1.35 31.92; -0.87 0.87 31.24; -9.39 -0.23 30.94; -7.18 -2.82 30.52; -5.46 -1.73 30.22; -3.61 1.26 29.54; -8.26 -1.28 29.30; -6.41 -3.49 28.63; -4.69 2.80 28.33; -2.48 0.21 27.91; -5.88 -0.90 27.61; -4.05 1.33 26.93; -8.69 -1.36 26.68; -1.72 0.89 26.02; -5.14 -0.24 25.70; -2.92 2.36 25.29; -6.35 -1.71 24.96; -4.46 1.25 24.32; -4.00 3.89 24.05; -2.11 1.63 23.44; -5.59 -2.40 23.09; -3.28 0.17 22.66; -6.80 -0.95 22.32; -4.86 1.28 21.74; -4.44 3.81 21.42; -2.50 0.89 20.83; -6.01 -0.22 20.43; -3.81 2.31 20.09; -7.28 -1.66 19.69; -5.08 -4.05 19.09; -4.81 3.72 18.80; -2.71 1.30 18.32; -6.69 -2.33 17.85; -3.27 -0.53 17.59; -8.17 -1.37 16.91; -5.22 -3.05 16.77; -1.44 -1.51 42.28; -4.28 -4.15 41.94; -2.68 -0.22 41.39; -5.42 2.44 41.11; -3.91 -1.53 40.62; -7.00 1.33 40.22; -1.52 -1.22 39.71; -4.68 -3.51 39.19; -3.00 -2.37 38.80; -5.85 0.24 38.43; -4.21 -0.94 38.04; -7.44 1.33 37.47; -1.87 -1.35 37.14; -5.12 0.92 36.51; -3.42 -0.23 36.18; -6.30 2.39 35.76; -4.62 -1.70 35.44; -7.87 1.28 34.80; -2.28 -1.27 34.53; -5.54 1.71 33.87; -3.84 -2.38 33.56; -6.73 0.22 33.14; -5.02 -0.89 32.84; -8.31 1.34 32.16; -2.70 -1.35 31.92; -5.99 0.88 31.24; -4.28 -0.23 30.94; -7.17 2.37 30.52; -5.45 3.46 30.22; -8.73 1.26 29.54; -3.14 -1.29 29.31; -6.40 1.70 28.63; -4.70 -2.40 28.33; -7.59 0.21 27.90; -5.88 4.28 27.59; -4.07 -3.86 26.92; -3.57 -1.36 26.68; -6.83 0.90 26.02; -5.13 4.96 25.70; -2.93 -2.84 25.27; -6.36 3.51 24.91; -4.49 -3.94 24.30; -4.01 -1.31 24.05; -7.25 1.63 23.41; -5.56 2.77 23.08; -8.48 0.20 22.64; -1.71 -1.11 22.16; -4.94 -3.88 21.70; -4.47 -1.37 21.44; -7.68 0.98 20.74; -0.88 -0.34 20.30; -3.85 -2.78 20.11; -2.35 -1.56 19.32; -5.37 1.30 19.21; -4.91 -1.36 18.80; -7.61 1.50 17.16; -5.78 2.31 17.39; -9.44 0.26 17.18; -1.25 -0.77 16.94; -4.74 0.59 16.84; -4.41 0.42 6.20; -2.36 1.46 6.00; -2.36 1.46 8.31; -1.34 -0.62 8.24; -4.42 0.44 10.44; -2.36 1.46 10.47; -2.36 1.47 12.66; -4.42 0.44 12.65; -4.44 0.37 14.80; -2.36 1.46 14.93; -8.51 -1.66 6.20; -6.46 -0.62 6.00; -6.46 -0.62 8.31; -5.44 -2.70 8.24; -8.52 -1.65 10.46; -6.46 -0.62 10.47; -6.49 -0.55 12.63; -8.51 -1.66 12.67; -8.45 -1.81 14.82; -6.43 -0.65 14.81; -1.34 -0.62 6.20; -9.53 0.42 6.00; -9.53 0.42 8.31; -8.51 -1.66 8.24; -1.35 -0.63 10.48; -9.53 0.42 10.49; -9.50 0.38 12.72; -1.34 -0.61 12.67; -1.45 -0.52 14.81; -9.51 0.36 14.91; -5.44 -2.70 6.20; -3.39 -1.66 6.00; -3.39 -1.66 8.31; -7.48 1.46 8.24; -5.43 -2.72 10.45; -3.40 -1.65 10.49; -3.37 -1.70 12.70; -5.44 -2.71 12.65; -5.41 -2.57 14.78; -3.41 -1.61 15.01; -7.48 1.46 6.20; -5.43 2.50 6.00; -5.43 2.50 8.31; -4.41 0.42 8.24; -7.49 1.48 10.49; -5.44 2.51 10.50; -5.47 2.52 12.73; -7.49 1.46 12.67; -7.49 1.50 14.82; -5.43 2.50 14.99"}, "run_times": ["structure search with the learned potential PET-MAD and D3 (170 atoms): 439 s on 16 vCPUs (AMD EPYC).", "r²SCAN+rVV10 relaxation of the stack in our DFT code (170 atoms): 693 s on 32 vCPUs (AMD EPYC).", "r²SCAN+rVV10 gating of the stack with frozen ions in our DFT code (170 atoms): 1,070 s on 32 vCPUs (AMD EPYC).", "r²SCAN+rVV10 gating of the stack with relaxed ions in our DFT code (170 atoms): 2,470 s on 60 vCPUs (Intel Xeon).", "r²SCAN+rVV10 dielectric response of the bulk crystal in our DFT code (12 atoms): 99 s on 16 vCPUs (AMD EPYC)."]}